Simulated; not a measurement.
{"formula": "ZnO", "space_group": "P6_3mc", "property": "point defect", "of": {"defect": "C on O's site", "site": ["O", "2b", "1/3", "2/3", 0.9588]}, "method": {"name": "DD-RSH-CAM supercell at one k-point, with the atoms held where r²SCAN left them after a search in PBEsol, and corrected for its size", "program": "VASP 6.6.1, with our DFT code for the band gap and the permittivities, and pydefect 0.10.1 for the correction", "known_error": "Four deep acceptors' levels were 0.4 to 1.2 eV deeper than measured."}, "notes": ["In our tests on nine oxides of Zn, Cd or main-group metals, DD-RSH-CAM's gap was always wider than the measured one, by 0.7 eV on average. So this gap may be too wide, and levels may lie nearer one edge or both than is given.", "The remaining notes are on the crystal's structure and ground state.", "A crystal with this formula and space group has been made, but this one began from another, predicted structure, and needn't have the same arrangement of atoms.", "The gap of an oxide of Zn, Cd, In or tetravalent Sn in r²SCAN is often half the real one."], "caution": "Some of these results are doubtful; see the notes after them.", "values": {"host_band_gap_eV": 3.78, "stable_charges": null, "transition_levels": [{"charges": "+4/+3", "above_valence_band_eV": 1.66, "below_conduction_band_eV": 2.12}, {"charges": "+3/0", "above_valence_band_eV": null, "below_conduction_band_eV": null}, {"charges": "0/-1", "above_valence_band_eV": 3.31, "below_conduction_band_eV": 0.47}]}, "structure": {"cell": {"a": 3.224, "c": 15.732}, "sites": [["Zn", "2a", 0, 0, 0], ["Zn", "2b", "1/3", "2/3", 0.1665], ["Zn", "2b", "1/3", "2/3", 0.8333], ["O", "2a", 0, 0, 0.1252], ["O", "2b", "1/3", "2/3", 0.292], ["O", "2b", "1/3", "2/3", 0.9588]], "relaxed_in": "r²SCAN", "starting_structure": "a calculated one from the Open Quantum Materials Database"}, "ground_state": {"method": "r²SCAN", "program": "our DFT code", "energy_above_hull_meV_per_atom": 6, "magnetic_order": "none"}, "notes_on_the_results": {"notes": ["Charges from +4 to −2 were calculated, in a supercell of 108 atoms whose images lie 9.7 Å apart. There, at one mean-value k-point, away from Γ, VASP relaxed 26 defect structures with PBEsol, and then, with r²SCAN, the best at each charge that the defect held. A relaxation stops, often at its first step in the second functional, once it is predicted to gain under 4 meV more in the first or 8 meV in the second, and that gain is counted. One that runs out of steps may have up to 50 meV left. The size correction (after Kumagai and Oba) uses a static permittivity of 9.1 to 9.4 by axis. Of three sites it is on the one that is lowest at a charge of −2, by 0.00 and 0.08 eV in PBEsol. Its other charges were started only there, and on another site its levels may differ.", "VASP then ran DD-RSH-CAM on seven of the defect's structures and on the perfect cell, with the atoms held. Those are the states that were stable in r²SCAN or might become so, and the hybrid hasn't tested any other charge. The valence-band top is the perfect cell's highest level, moved by r²SCAN's step from its k-point to the true top, and the gap of 3.8 eV is DD-RSH-CAM's by our DFT code. DD-RSH-CAM's share of exact exchange falls from 100% at short range to 22% at long range, which is the inverse of the crystal's electronic permittivity, and is half way between at 0.3 Å.", "The study in r²SCAN has these doubts. The closed shell at a charge of +2 came out unstable beside a stable open one, from whose structure it wasn't started. So a lower form or spin of it may have been missed, and its energy and levels aren't settled. That charge may be the lowest in mid-gap, so the energy there isn't settled. The hybrid ran only on its structures, so a level beside a charge of +2 isn't settled here either.", "As the Fermi level rises through the gap, the defect's charge seems to go from +4 to +3, then 0, then −1. (+4/+3) lies 1.66 eV above the valence-band top and 2.12 eV below the conduction-band bottom. (+3/0) isn't settled, and came out 2.29 eV above the valence-band top and 1.50 eV below the conduction-band bottom. It takes more than one electron at once (negative U), and there the charge +2 lies 0.07 eV higher and +1 lies 0.13 eV higher. (0/−1) lies 3.31 eV above the valence-band top and 0.47 eV below the conduction-band bottom.", "Counting from the valence-band top, the study from r²SCAN's energies, in HSE06's gap of 2.4 eV, has (+4/+3) at 0.61 eV; (+3/+1) at 1.09 eV; (+1/0) at 1.32 eV; (0/−1) at 2.21 eV. That puts (+4/+3) 1.83 eV, (+3/+1) 1.35 eV, (+1/0) 1.12 eV and (0/−1) 0.23 eV below HSE06's conduction-band bottom. Not all of that study's levels are settled.", "At a charge of −1, with one unpaired electron and 48% of the atoms' spin on one C, it has 4 Zn at 1.93 to 1.97 Å, where O had 4 Zn at 1.97 Å. At a charge of 0, with two unpaired electrons and 51% of the atoms' spin on one C, it has 4 Zn at 1.97 to 2.01 Å, where O had 4 Zn at 1.97 Å. At a charge of +3, with one unpaired electron and 61% of the atoms' spin on one C and one O, it has 1 O at 1.23 Å and 2 Zn at 2.03 to 2.15 Å, where O had 4 Zn at 1.97 Å (of which 2 Zn are now 2.69 to 3.54 Å away), and lies 1.3 Å off the site, and one Zn atom has moved 0.9 Å off its site. At a charge of +4, it has 1 O at 1.16 Å, where O had 4 Zn at 1.97 Å (of which 4 Zn are now 2.34 to 3.80 Å away), and lies 1.6 Å off the site, and one Zn atom has moved 1.4 Å off its site.", "At a charge of +4, DD-RSH-CAM leaves a force of 3.1 eV/Å, net of any in the perfect cell, on an atom, so that state might gain up to some tenths of an eV by relaxing.", "No charge more positive than +4 was calculated, though it may reach one, so a level may be missing. Each charge's spin was chosen at a k-point that splits degenerate levels, and in PBEsol unless another came close there, so a higher one may be the true one. Only the nearest neighbours are listed, so longer bonds may be left out.", "The remaining notes are on the crystal's structure and ground state.", "The crystal lies 6 meV per atom above another structure of this formula, a measured one (COD 2300450) in space group P6_3mc too but with its atoms arranged differently."]}, "run_times": {"this_property": ["Our DFT code, r²SCAN DFPT permittivity and Born charges with their ground state (12 atoms, 200 k-points, 675-point k-mesh for the density and further k-points of its own for the field's response): 50 s on 16 vCPUs (AMD EPYC).", "Our DFT code, RPA@r²SCAN dielectric matrix at one q-point with its ground state (12 atoms, 9 k-points, 1,271 empty bands, 150 eV screening cutoff): 38 s on 16 vCPUs (AMD EPYC).", "Our DFT code, DD-RSH-CAM single point (12 atoms, 162 k-points): 45 s on 16 vCPUs (AMD EPYC).", "Our DFT code, r²SCAN single point (12 atoms, 98 k-points): 8 s on 4 vCPUs (AMD EPYC).", "Our DFT code, HSE06 single point (12 atoms, 162 k-points): 40 s on 16 vCPUs (AMD EPYC).", "Our DFT code, r²SCAN single point with band energies (12 atoms, 162 k-points, bands at 4 k-points): 9 s on 4 vCPUs (AMD EPYC).", "Our DFT code, r²SCAN DFPT Γ-point phonons, permittivity and Born charges with their ground state (12 atoms, 200 k-points, 675-point k-mesh for the density and further k-points of its own for the field's response): 90 s on 16 vCPUs (AMD EPYC).", "pydefect, finite-size charge corrections, 34 runs: 2 to 4 s each on 4 vCPUs, summing to 95 s.", "Its runs, timed or not, include those on the perfect crystal, and the semilocal search for the defect's structures."]}}